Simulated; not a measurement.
{"formula": "Al2SeO6", "space_group": "Pnnm", "property": "Seebeck coefficient against doping and temperature", "of": {"carriers": "holes"}, "method": {"name": "Boltzmann equation at a constant relaxation time, on r²SCAN's bands with spin–orbit coupling", "program": "The DFT code and BoltzTraP2 26.3.1", "known_error": "In our only tests with gaps over 1 eV in r²SCAN, on three oxides and TiCoSb, whose gaps reach 2.2 eV, it fell short of all 14 measured coefficients, typically by a third."}, "notes": ["BoltzTraP2 interpolated the bands from 98 k-points that symmetry leaves distinct, and misses further points near the edges by about 2 meV.", "Each mass is that of one parabolic band with as many holes and the same conductivity or Seebeck coefficient.", "The values without an axis are for grains of all orientations side by side.", "While one sign of carrier conducts, the coefficient depends on how the relaxation time changes with energy, and not on its length. The second set of values has scattering in proportion to the density of states, which in doped crystals missed measurements by more, nearly always falling short, and sometimes had the wrong sign.", "The highest power factor is sought among the dopings of 10¹⁷ to 10²¹ per cm³ that give the coefficient the carriers' own sign, and leave the Fermi level within 0.5 eV of the gap.", "Doping only moves the Fermi level in the static crystal's bands, which is crude at 10²¹ per cm³. Phonon drag and polarons are left out, and whether the crystal can be so doped or so heated isn't calculated.", "The remaining notes are on the crystal's structure and ground state.", "The gap in r²SCAN is typically 20 to 30% too narrow, by our tests."], "structure": {"cell": {"a": 4.474, "b": 4.775, "c": 7.928}, "sites": [["Al", "4e", 0, 0, 0.1912], ["Se", "2c", 0, 0.5, 0], ["O", "4g", 0.1995, 0.1852, 0], ["O", "8h", 0.2257, 0.6632, 0.163]], "relaxed_in": "r²SCAN", "starting_structure": "a calculated one from the Alexandria database"}, "values": {"net_doping_per_cm3": [1e+18, 1e+19, 1e+20, 1e+21], "seebeck_coefficient_microvolt_per_K": {"300 K": [585, 388, 199, 63], "600 K": [677, 479, 284, 114], "900 K": [730, 532, 335, 151]}, "seebeck_coefficient_with_scattering_by_density_of_states_microvolt_per_K": {"300 K": [532, 335, 152, 31], "600 K": [620, 422, 229, 63], "900 K": [670, 472, 276, 93]}, "seebeck_coefficient_by_axis_microvolt_per_K": {"a": {"300 K": [588, 390, 201, 63], "600 K": [680, 482, 287, 117], "900 K": [737, 539, 342, 162]}, "b": {"300 K": [585, 387, 198, 63], "600 K": [677, 479, 284, 114], "900 K": [731, 533, 337, 154]}, "c": {"300 K": [585, 387, 198, 63], "600 K": [676, 478, 283, 113], "900 K": [726, 528, 331, 145]}}, "conductivity_over_relaxation_time_1e18_per_ohm_m_s": {"300 K": [0.015, 0.15, 1.5, 13], "600 K": [0.014, 0.14, 1.4, 12], "900 K": [0.012, 0.12, 1.2, 10]}, "conductivity_over_relaxation_time_by_axis_1e18_per_ohm_m_s": {"a": {"300 K": [0.012, 0.12, 1.2, 11], "600 K": [0.011, 0.11, 1.1, 10], "900 K": [0.01, 0.1, 0.99, 8.9]}, "b": {"300 K": [0.0067, 0.067, 0.66, 5.7], "600 K": [0.0061, 0.061, 0.6, 5.3], "900 K": [0.0053, 0.053, 0.52, 4.6]}, "c": {"300 K": [0.027, 0.27, 2.6, 23], "600 K": [0.024, 0.24, 2.4, 21], "900 K": [0.021, 0.21, 2.0, 18]}}, "fermi_level_below_the_valence_band_top_eV": {"300 K": [-0.11, -0.05, 0.02, 0.16], "600 K": [-0.28, -0.16, -0.04, 0.14], "900 K": [-0.48, -0.3, -0.11, 0.1]}, "conductivity_mass_in_electron_masses": {"300 K": [1.8, 1.8, 1.9, 2.2], "600 K": [2.0, 2.0, 2.1, 2.3], "900 K": [2.4, 2.4, 2.4, 2.7]}, "seebeck_mass_in_electron_masses": {"300 K": [2.0, 2.0, 2.0, 2.2], "600 K": [2.1, 2.1, 2.1, 2.1], "900 K": [2.1, 2.1, 2.1, 2.1]}, "highest_power_factor_over_relaxation_time_1e10_W_per_m_K2_s": {"300 K": 6.5, "600 K": 17, "900 K": 24}, "doping_at_that_power_factor_per_cm3": {"300 K": 2e+20, "600 K": 6e+20, "900 K": 8e+20}, "seebeck_coefficient_at_that_power_factor_microvolt_per_K": {"300 K": 138, "600 K": 149, "900 K": 168}, "gap_of_these_bands_eV": 3.47}, "ground_state": {"method": "r²SCAN", "program": "dft", "energy_above_hull_meV_per_atom": 38, "magnetic_order": "none"}, "notes_on_the_results": {"notes": ["The bands have a gap of 3.47 eV, against a gap of 3.47 eV without spin–orbit coupling.", "Within 0.3 eV of their top, the valence bands have maxima at Γ (one valley)."]}, "run_times": {"this_property": ["r²SCAN+SOC single point with band energies, 3 runs (18 atoms, 75 k-points): from 8 s (bands at 4 k-points) to 19 s (bands at 66 k-points) on 16 vCPUs (AMD EPYC), summing to 43 s.", "BoltzTraP2, band interpolation and Boltzmann transport (18 atoms, 10 bands, 98 irreducible k-points): 5 s on 4 vCPUs (AMD EPYC).", "BoltzTraP2, band interpolation and search for valleys (18 atoms, 10 bands, 98 irreducible k-points): 2 s on 4 vCPUs (AMD EPYC).", "Together these used 12 vCPU-minutes."]}}